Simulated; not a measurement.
{"material": "amorphous Hf₉₁La₉ oxide", "family": "amorphous high-κ oxides", "design": {"base": "Hf", "second": "La", "second_percent": 9, "third": null, "third_percent": 0, "fourth": null, "fourth_percent": 0, "nitrogen": 0}, "nominal_atomic_percent": {"Hf": 30.8, "La": 3.05, "O": 66.16}, "method": "One cell of this glass, which learned potentials quenched from the melt and DFT then relaxed. One cell's values scatter about the glass's. Springs kept the hot anions from pairing. So fast a quench leaves more disorder than a real glass has, and the composition may really crystallise or unmix. VASP then calculated the cells in r²SCAN+rVV10 at one k-point, without spin. A cell counts as relaxed if no force is over 0.15 eV/Å. A learned potential proposes how the ions follow a strain or a field, and directions in which it slides are pinned. That can leave one cell's modulus a fifth too high. The moduli are Voigt's averages, an upper bound. Neighbours are counted within 1.32 times the cation's usual distance to its three nearest anions, and their means are over the cations. The mean bond length averages each kind of bond's median. The formation energy is from the elements' crystals and molecules, whose runs had their own cutoff and k-meshes, with no correction. The electrons' responses are plain r²SCAN's. The spectrum is of independent electrons on a finer mesh, with the empty bands raised by HSE06's shift. Tauc's line is fitted where α is 30,000 to 200,000 per cm, and no gap is given where it ends well below the cells' lowest transitions. The index is at 633 nm, from ε∞ in a finite field, with that spectrum's dispersion.", "check_against_measurements": {"summary": "Against measurements on dense films and bulk glasses of oxides and oxynitrides, this method's mean error, and its root-mean-square error in a change, were: density 1% low and 5% (45 cases); Young's modulus 18% low and 21% (29 cases); index 1% high and 3% (34 cases); dielectric constant κ 3% low and 37% (76 cases); Tauc gap 13% low and 23% (31 cases, and 1 with no value). Over amorphous materials of all sorts, they were 1% high and 2% for 50 bond lengths, and 1% high and 13% for 53 coordination numbers. No formation energy or thermal conductivity was compared.", "properties": {"density": {"bar": "met", "least_change_taken_as_resolved": "12%"}, "Young's modulus": {"bar": "missed, with an error in a change of 21% (23% among films), against a bar of 11% and 64% for predicting no change", "least_change_taken_as_resolved": "26%"}, "refractive index": {"bar": "missed, with an error in a change of 4.1% among films, against a bar of 3.5% and 19% for predicting no change", "least_change_taken_as_resolved": "7%"}, "dielectric constant κ": {"bar": "missed, with an error in a change of 37% (45% among films), against a bar of 15% and 90% for predicting no change", "least_change_taken_as_resolved": "57%"}, "Tauc gap": {"bar": "missed, with an error in a change of 23%, against a bar of 9% and 39% for predicting no change", "least_change_taken_as_resolved": "26%"}, "mean bond length": {"bar": "missed, with an error in a change of 2.7% among films, against a bar of 2% and 22% for predicting no change", "least_change_taken_as_resolved": "4%"}, "mean coordination number": {"bar": "missed, with an error in a change of 13% (15% among films), against a bar of 10% and 69% for predicting no change", "least_change_taken_as_resolved": "17%"}}}, "atoms_in_the_cell": {"Hf": 31, "La": 2, "O": 65}, "density_g_per_cm3": 9.258, "youngs_modulus_gpa": 132.946, "mean_coordination": 6.455, "mean_bond_length_angstrom": 2.133, "formation_energy_ev_per_atom": -3.738, "bulk_modulus_gpa": 144.115, "shear_modulus_gpa": 49.376, "failures": [], "structure_from_the_learned_potential": {"cubic_cell_side_angstrom": 10.756, "positions_angstrom": {"Hf": [[9.894, 3.221, 0.175], [10.039, 0.623, 2.084], [7.728, 5.596, 2.577], [7.109, 7.497, 5.791], [1.985, 7.86, 8.889], [1.509, 3.352, 2.78], [8.629, 0.171, 5.788], [0.523, 6.511, 0.745], [10.62, 8.31, 6.31], [4.373, 8.571, 0.757], [6.801, 10.587, 2.78], [4.032, 5.893, 3.74], [3.94, 5.306, 0.381], [9.759, 6.035, 8.344], [9.006, 2.861, 7.482], [5.225, 5.885, 7.753], [4.76, 2.38, 9.116], [1.551, 3.374, 8.994], [6.347, 9.703, 8.279], [9.854, 8.06, 3.199], [6.983, 4.718, 10.248], [4.779, 2.369, 1.922], [6.371, 3.909, 5.171], [4.983, 0.764, 5.331], [3.351, 3.248, 6.046], [3.508, 8.339, 5.957], [9.65, 0.18, 9.08], [9.485, 2.749, 4.259], [2.473, 0.113, 3.255], [1.032, 5.424, 5.557], [2.221, 0.296, 0.042]], "La": [[7.742, 8.117, 0.241], [1.405, 0.538, 6.8]], "O": [[1.2, 2.291, 10.682], [1.733, 8.962, 7.148], [1.0, 10.547, 1.621], [5.935, 5.334, 3.664], [7.493, 9.382, 6.543], [0.155, 4.159, 4.232], [10.149, 1.717, 5.917], [9.441, 1.154, 0.174], [2.574, 6.716, 4.988], [0.864, 4.687, 1.443], [2.383, 9.566, 4.76], [4.65, 0.236, 3.401], [0.027, 7.454, 9.703], [6.558, 6.087, 1.073], [9.855, 4.609, 6.903], [5.099, 7.542, 4.943], [3.005, 9.223, 9.946], [6.782, 0.099, 4.791], [6.055, 9.011, 1.826], [2.828, 1.89, 2.26], [6.907, 5.566, 6.386], [10.659, 2.08, 8.412], [8.804, 9.633, 2.09], [3.314, 9.984, 1.565], [7.881, 2.619, 5.767], [10.14, 2.706, 2.163], [8.362, 4.264, 1.014], [0.735, 1.356, 3.608], [2.973, 1.443, 5.171], [9.002, 7.352, 6.953], [5.693, 8.856, 9.996], [10.109, 10.091, 7.177], [4.523, 4.891, 5.971], [8.275, 0.956, 7.736], [5.237, 2.733, 3.936], [9.818, 9.466, 4.741], [8.72, 0.948, 3.639], [9.297, 6.723, 1.654], [6.487, 1.337, 1.668], [0.792, 7.809, 2.15], [3.92, 1.438, 10.714], [8.022, 7.242, 3.898], [3.637, 4.313, 2.154], [0.86, 10.512, 9.359], [8.036, 4.059, 3.818], [2.974, 2.079, 7.987], [0.088, 4.696, 9.673], [5.403, 3.576, 0.319], [8.103, 6.226, 9.454], [5.73, 0.769, 8.701], [8.462, 3.433, 9.368], [3.464, 7.062, 7.698], [1.784, 4.112, 6.981], [5.2, 2.44, 6.482], [2.404, 6.603, 10.544], [10.683, 6.986, 4.741], [3.251, 4.125, 9.639], [5.94, 4.021, 8.516], [4.6, 9.991, 6.609], [8.181, 9.599, 9.315], [0.752, 6.658, 7.317], [3.985, 6.898, 1.925], [5.206, 6.079, 9.791], [2.569, 4.266, 4.384], [6.032, 7.688, 7.57]]}}, "structure_relaxed_by_dft": {"cubic_cell_side_angstrom": 10.711, "positions_angstrom": {"Hf": [[9.871, 3.216, 0.182], [9.972, 0.618, 2.068], [7.68, 5.562, 2.566], [7.106, 7.462, 5.772], [1.961, 7.837, 8.866], [1.517, 3.336, 2.757], [8.588, 0.179, 5.752], [0.523, 6.485, 0.735], [10.587, 8.287, 6.269], [4.323, 8.511, 0.734], [6.761, 10.536, 2.75], [4.01, 5.88, 3.765], [3.983, 5.287, 0.418], [9.704, 6.011, 8.307], [8.975, 2.846, 7.442], [5.195, 5.861, 7.718], [4.751, 2.384, 9.082], [1.558, 3.376, 8.959], [6.315, 9.666, 8.235], [9.809, 8.025, 3.176], [6.966, 4.697, 10.198], [4.745, 2.319, 1.904], [6.359, 3.887, 5.157], [4.961, 0.77, 5.278], [3.337, 3.235, 6.011], [3.519, 8.298, 5.967], [9.607, 0.169, 9.047], [9.467, 2.734, 4.237], [2.435, 0.1, 3.244], [1.007, 5.399, 5.54], [2.214, 0.297, 0.065]], "La": [[7.68, 8.088, 0.248], [1.416, 0.542, 6.796]], "O": [[1.202, 2.291, 10.652], [1.733, 8.93, 7.116], [0.968, 10.482, 1.622], [5.905, 5.284, 3.649], [7.477, 9.345, 6.506], [0.162, 4.152, 4.19], [10.123, 1.72, 5.905], [9.394, 1.162, 0.163], [2.548, 6.7, 5.004], [0.846, 4.661, 1.426], [2.412, 9.52, 4.754], [4.634, 0.275, 3.329], [0.013, 7.431, 9.664], [6.461, 6.026, 1.081], [9.821, 4.595, 6.84], [5.071, 7.498, 4.898], [3.001, 9.215, 9.891], [6.74, 0.068, 4.759], [5.992, 8.965, 1.804], [2.788, 1.842, 2.218], [6.893, 5.533, 6.372], [10.625, 2.078, 8.391], [8.746, 9.586, 2.061], [3.278, 9.915, 1.569], [7.849, 2.562, 5.733], [10.1, 2.695, 2.154], [8.333, 4.257, 1.015], [0.708, 1.352, 3.602], [2.946, 1.442, 5.124], [8.96, 7.322, 6.909], [5.652, 8.806, 9.932], [10.064, 10.05, 7.141], [4.504, 4.878, 5.936], [8.24, 0.956, 7.713], [5.206, 2.699, 3.949], [9.794, 9.448, 4.698], [8.668, 0.946, 3.628], [9.257, 6.687, 1.636], [6.492, 1.344, 1.64], [0.802, 7.774, 2.151], [3.924, 1.424, 10.687], [7.975, 7.218, 3.87], [3.617, 4.238, 2.147], [0.861, 10.461, 9.324], [8.021, 4.057, 3.831], [2.964, 2.074, 7.966], [0.112, 4.708, 9.635], [5.396, 3.547, 0.311], [8.048, 6.228, 9.408], [5.719, 0.771, 8.689], [8.461, 3.462, 9.316], [3.438, 7.023, 7.691], [1.775, 4.093, 6.961], [5.17, 2.417, 6.47], [2.434, 6.611, 10.521], [10.623, 6.948, 4.712], [3.255, 4.126, 9.611], [5.936, 3.997, 8.462], [4.59, 9.971, 6.597], [8.149, 9.54, 9.271], [0.739, 6.641, 7.302], [3.954, 6.849, 1.949], [5.207, 6.051, 9.736], [2.557, 4.259, 4.371], [5.959, 7.676, 7.49]]}}, "run_times": ["melt and quench on the learned potential PET-MAD-S 1.6 (with VASP's single points, to correct its pressure), 4 runs (98 to 103 atoms): 4,750 to 7,299 s each on 4 vCPUs (AMD EPYC, Intel Xeon).", "r²SCAN+rVV10 relaxation in VASP, 6 runs (98 to 103 atoms): 359 to 876 s each on 16 vCPUs (AMD EPYC, Intel Xeon).", "r²SCAN response to a field in VASP, 4 runs (98 to 103 atoms): 1,762 to 3,526 s each on 16 vCPUs (AMD EPYC).", "r²SCAN+rVV10 force constants in VASP, 4 runs (98 to 103 atoms): 823 to 1,433 s each on 16 vCPUs (AMD EPYC).", "r²SCAN+rVV10 elastic constants in VASP, 6 runs (98 to 103 atoms): 1,041 to 3,872 s each on 16 vCPUs (AMD EPYC, Intel Xeon).", "HSE06 levels in VASP, 4 runs (98 to 103 atoms): 234 to 376 s each on 16 vCPUs (AMD EPYC, Intel Xeon).", "r²SCAN optical spectrum in VASP, 4 runs (98 to 103 atoms): 784 to 1,416 s each on 16 vCPUs (AMD EPYC, Intel Xeon).", "melt and quench on the learned potential PET-MAD-S 1.6, 2 runs (100 atoms): 3,372 to 4,502 s each on 4 vCPUs (Intel Xeon)."]}